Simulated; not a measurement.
{"material": "β-Al₀.₅In₀.₅GaO₃/β-Al₀.₅In₀.₂₅Ga₁.₂₅O₃ on β-Ga₂O₃(001)", "family": "junctions of β-Ga₂O₃'s alloys", "design": {"substrate": "beta-Ga2O3", "face": "001", "first": "beta-Al0.5In0.5GaO3", "second": "beta-Al0.5In0.25Ga1.25O3"}, "junction": "β-Al₀.₅In₀.₅GaO₃/β-Al₀.₅In₀.₂₅Ga₁.₂₅O₃ on β-Ga₂O₃(001)", "structure": "β-gallia", "substrate": "β-Ga₂O₃", "face": "(001)", "method": {"program": "dft", "version": "0.2.0 for most permittivities and relaxations of superlattices", "settings": "PAW at 520 eV. Each layer is relaxed in r²SCAN as a strained bulk crystal. Its band edges are those of a dielectric-dependent hybrid, which is PBE0 with its share of exact exchange set once to the inverse of the layer's electronic permittivity in r²SCAN. r²SCAN adds the shifts from a finer k-mesh and from spin–orbit coupling. The potentials at the atoms of an r²SCAN superlattice line up the two layers, whose middles are held while the interfaces relax, and the barriers are the mean of its two interfaces'."}, "check_against_measurements": {"summary": "The barrier for electrons was compared with 10 measured junctions of β-(Al,Ga)₂O₃ on β-Ga₂O₃ (Bhuiyan et al., 2020, 2021 and 2023; Wakabayashi et al., 2018), each a valence offset from photoemission plus measured gaps, with up to 52% Al, which was rounded to eighths. Its mean error was 0.07 eV in a value and 0.12 eV in a change between two junctions, but nine of the ten come from one laboratory and are uncertain by 0.15 to 0.2 eV, and four are on (100), which isn't offered here since its calculated value depends by up to 0.2 eV on where the alloy's cell is cut. The barrier for holes, on which the type of alignment rests, failed its check, and the face's effect, alloys with In or more Al, other substrates and the gaps are unchecked.", "properties": {"barrier for electrons": {"bar": "met", "least_change_taken_as_resolved": "0.2 eV"}}, "failed": {"barrier for holes": "an error in a change of 0.133 eV, against a bar of 0.06 and 0.125 for predicting no change"}}, "warnings": "An alloy is one small ordered cell, the interfaces are undoped, and the atoms don't vibrate. Whether a layer could be grown, or would relax its strain, separate or take another structure, is untested.", "definitions": "The barrier for electrons is the second layer's conduction edge less the first's, and that for holes is the first's valence edge less the second's. Of the four methods, the last is the result, and the only one that the check against measurements speaks of. The substrate only sets the lattice in the plane. Strain is positive under tension, against a lattice that in an alloy is interpolated linearly between calculated ones.", "barriers_from_the_first_layer_into_the_second_eV": {"r²SCAN": {"electrons": 0.177, "holes": 0.111}, "HSE06": {"electrons": 0.194, "holes": 0.121}, "dielectric-dependent hybrid": {"electrons": 0.206, "holes": 0.138}, "that hybrid with spin–orbit coupling": {"electrons": 0.206, "holes": 0.138}}, "calculated_alignment": "straddling (type I)", "layers": [{"material": "β-Al₀.₅In₀.₅GaO₃", "is_an_ordered_model_of_an_alloy": true, "strains_along_the_cell_vectors_in_the_plane_percent": [-2.02, -1.97], "principal_strains_in_the_plane_percent": [-2.02, -1.97], "strain_along_the_growth_percent": 1.73, "mean_bonds_A": {"In–O": 2.13, "Al–O": 1.955, "Ga–O in tetrahedra": 1.841}, "electronic_permittivity_r2scan": 3.63, "share_of_exact_exchange": 0.276, "orbitals_of_the_edges_r2scan": {"valence": {"O 2p": 0.984, "Ga 3d": 0.01}, "conduction": {"O 2s": 0.281, "O 2p": 0.089, "In 5s": 0.232, "In 5p": 0.013, "Al 3s": 0.072, "Ga 4s": 0.302, "Ga 4p": 0.009}}, "gap_eV": {"r²SCAN": 2.763, "HSE06": 3.837, "dielectric-dependent hybrid": 4.813, "that hybrid with spin–orbit coupling": 4.815}, "structure_before_relaxing_A": {"symbols": ["O", "O", "O", "O", "O", "O", "O", "O", "O", "O", "O", "O", "In", "Al", "In", "Al", "Ga", "Ga", "Ga", "Ga"], "cell": [[12.254, 0.0, 0.0], [0.0, 3.039, 0.0], [-1.325409, 0.0, 5.788433]], "positions": [[1.876115, 0.0, 0.636728], [8.003115, 1.5195, 0.636728], [5.737354, 0.0, 1.487627], [11.864354, 1.5195, 1.487627], [9.554854, 0.0, 2.529545], [3.427854, 1.5195, 2.529545], [1.373737, 0.0, 3.258888], [7.500737, 1.5195, 3.258888], [5.191237, 0.0, 4.300806], [-0.935763, 1.5195, 4.300806], [9.052476, 0.0, 5.151705], [2.925476, 1.5195, 5.151705], [7.671462, 0.0, 1.817568], [1.544462, 1.5195, 1.817568], [3.257129, 0.0, 3.970865], [9.384129, 1.5195, 3.970865], [10.879431, 0.0, 1.186629], [4.752431, 1.5195, 1.186629], [0.04916, 0.0, 4.601804], [6.17616, 1.5195, 4.601804]]}, "structure_after_relaxing_A": {"symbols": ["O", "O", "O", "O", "O", "O", "O", "O", "O", "O", "O", "O", "In", "Al", "In", "Al", "Ga", "Ga", "Ga", "Ga"], "cell": [[12.254, 0.0, 0.0], [0.0, 3.039, 0.0], [-1.319117, 0.0, 5.817896]], "positions": [[1.738834, -0.0, 0.640081], [8.173853, 1.5195, 0.595891], [5.606272, -0.0, 1.463696], [11.862342, 1.5195, 1.456907], [9.720097, 0.0, 2.680736], [3.267965, 1.5195, 2.35381], [1.214786, -0.0, 3.13716], [7.666918, 1.5195, 3.464086], [5.328612, 0.0, 4.3542], [-0.927459, 1.5195, 4.360989], [9.19605, 0.0, 5.177815], [2.76103, 1.5195, 5.222005], [7.685194, -0.0, 1.931999], [1.407566, 1.5195, 1.752576], [3.249689, 0.0, 3.885897], [9.527317, 1.5195, 4.06532], [10.880198, -0.0, 1.184404], [4.627253, 1.5195, 1.117411], [0.054685, 0.0, 4.633492], [6.307631, 1.5195, 4.700485]]}}, {"material": "β-Al₀.₅In₀.₂₅Ga₁.₂₅O₃", "is_an_ordered_model_of_an_alloy": true, "strains_along_the_cell_vectors_in_the_plane_percent": [-0.57, -0.49], "principal_strains_in_the_plane_percent": [-0.57, -0.49], "strain_along_the_growth_percent": 0.54, "mean_bonds_A": {"In–O": 2.132, "Al–O": 1.954, "Ga–O": 1.995, "Ga–O in tetrahedra": 1.845}, "electronic_permittivity_r2scan": 3.6, "share_of_exact_exchange": 0.278, "orbitals_of_the_edges_r2scan": {"valence": {"O 2p": 0.982, "Ga 3d": 0.009}, "conduction": {"O 2s": 0.294, "O 2p": 0.065, "In 5s": 0.137, "Al 3s": 0.076, "Ga 4s": 0.414, "Ga 4p": 0.009}}, "gap_eV": {"r²SCAN": 3.051, "HSE06": 4.152, "dielectric-dependent hybrid": 5.158, "that hybrid with spin–orbit coupling": 5.159}, "structure_before_relaxing_A": {"symbols": ["O", "O", "O", "O", "O", "O", "O", "O", "O", "O", "O", "O", "In", "Al", "Ga", "Al", "Ga", "Ga", "Ga", "Ga"], "cell": [[12.254, 0.0, 0.0], [0.0, 3.039, 0.0], [-1.350097, 0.0, 5.674144]], "positions": [[1.873399, 0.0, 0.624156], [8.000399, 1.5195, 0.624156], [5.731009, 0.0, 1.458255], [11.858009, 1.5195, 1.458255], [9.544065, 0.0, 2.479601], [3.417065, 1.5195, 2.479601], [1.359837, 0.0, 3.194543], [7.486837, 1.5195, 3.194543], [5.172894, 0.0, 4.215889], [-0.954106, 1.5195, 4.215889], [9.030503, 0.0, 5.049988], [2.903503, 1.5195, 5.049988], [7.663709, 0.0, 1.781681], [1.536709, 1.5195, 1.781681], [3.240193, 0.0, 3.892463], [9.367193, 1.5195, 3.892463], [10.87437, 0.0, 1.163199], [4.74737, 1.5195, 1.163199], [0.029533, 0.0, 4.510944], [6.156533, 1.5195, 4.510944]]}, "structure_after_relaxing_A": {"symbols": ["O", "O", "O", "O", "O", "O", "O", "O", "O", "O", "O", "O", "In", "Al", "Ga", "Al", "Ga", "Ga", "Ga", "Ga"], "cell": [[12.254, 0.0, 0.0], [0.0, 3.039, 0.0], [-1.357495, 0.0, 5.686723]], "positions": [[1.833737, -0.0, 0.675448], [8.086877, 1.5195, 0.486516], [5.567085, -0.0, 1.373187], [11.932303, 1.5195, 1.487294], [9.687094, 0.0, 2.614732], [3.297608, 1.5195, 2.429981], [1.309746, -0.0, 3.155807], [7.592457, 1.5195, 3.369727], [5.117476, -0.0, 4.146553], [-0.941034, 1.5195, 4.277917], [9.189158, 0.0, 5.091398], [2.829021, 1.5195, 4.983509], [7.647793, 0.0, 1.826284], [1.483876, 1.5195, 1.797271], [3.184284, -0.0, 3.826205], [9.480741, 1.5195, 3.991919], [10.934995, -0.0, 1.208879], [4.576566, 1.5195, 1.082319], [0.049668, -0.0, 4.56058], [6.105603, 1.5195, 4.481702]]}}], "superlattice": {"thicknesses_A": {"β-Al₀.₅In₀.₂₅Ga₁.₂₅O₃": 14.2, "β-Al₀.₅In₀.₅GaO₃": 14.5}, "atoms_held": [1, 4, 7, 10, 13, 16, 19, 21, 23, 25, 26, 28, 31, 34, 37, 39, 41, 44, 46, 48, 51, 53, 54, 56, 58, 60, 63, 66, 69, 72, 75, 78, 80, 82, 85, 88, 91, 93, 95, 98], "structure_before_relaxing_A": {"symbols": ["O", "O", "O", "O", "O", "O", "O", "O", "O", "O", "O", "O", "O", "O", "O", "O", "O", "O", "O", "O", "O", "O", "O", "O", "O", "O", "O", "O", "O", "O", "In", "In", "In", "Al", "Al", "Al", "Ga", "Ga", "Al", "Al", "Ga", "Ga", "Ga", "Ga", "Ga", "Ga", "Ga", "Ga", "Ga", "Ga", "O", "O", "O", "O", "O", "O", "O", "O", "O", "O", "O", "O", "O", "O", "O", "O", "O", "O", "O", "O", "O", "O", "O", "O", "O", "O", "O", "O", "O", "O", "In", "In", "Al", "Al", "In", "In", "In", "Al", "Al", "Al", "Ga", "Ga", "Ga", "Ga", "Ga", "Ga", "Ga", "Ga", "Ga", "Ga"], "cell": [[12.254, 0.0, 0.0], [0.0, 3.039, 0.0], [5.56247, 0.0, 28.761548]], "positions": [[1.833737, 0.0, 0.675448], [12.730242, 0.0, 6.362171], [11.372747, 0.0, 12.048894], [8.086877, 1.5195, 0.486516], [6.729382, 1.5195, 6.173239], [5.371887, 1.5195, 11.859962], [5.567085, 0.0, 1.373187], [4.20959, 0.0, 7.05991], [2.852095, 0.0, 12.746633], [11.932303, 1.5195, 1.487294], [10.574808, 1.5195, 7.174017], [9.217313, 1.5195, 12.86074], [9.687094, 0.0, 2.614732], [8.329599, 0.0, 8.301455], [6.972104, 0.0, 13.988178], [3.297608, 1.5195, 2.429981], [1.940113, 1.5195, 8.116704], [12.836618, 1.5195, 13.803427], [1.309746, 0.0, 3.155807], [12.206251, 0.0, 8.84253], [7.592457, 1.5195, 3.369727], [6.234962, 1.5195, 9.05645], [5.117476, 0.0, 4.146553], [3.759981, 0.0, 9.833276], [11.312966, 1.5195, 4.277917], [9.955471, 1.5195, 9.96464], [9.189158, 0.0, 5.091398], [7.831663, 0.0, 10.778121], [2.829021, 1.5195, 4.983509], [13.725526, 1.5195, 10.670232], [7.647793, 0.0, 1.826284], [6.290298, 0.0, 7.513007], [4.932803, 0.0, 13.19973], [1.483876, 1.5195, 1.797271], [12.380381, 1.5195, 7.483994], [11.022886, 1.5195, 13.170717], [3.184284, 0.0, 3.826205], [14.080789, 0.0, 9.512928], [9.480741, 1.5195, 3.991919], [8.123246, 1.5195, 9.678642], [10.934995, 0.0, 1.208879], [9.5775, 0.0, 6.895602], [8.220005, 0.0, 12.582325], [4.576566, 1.5195, 1.082319], [3.219071, 1.5195, 6.769042], [14.115576, 1.5195, 12.455765], [12.303668, 0.0, 4.56058], [10.946173, 0.0, 10.247303], [6.105603, 1.5195, 4.481702], [4.748108, 1.5195, 10.168425], [9.939538, 0.0, 17.765836], [8.620421, 0.0, 23.583733], [4.120557, 1.5195, 17.721646], [15.05544, 1.5195, 23.539543], [13.806976, 0.0, 18.589452], [12.487859, 0.0, 24.407348], [7.809046, 1.5195, 18.582662], [6.489929, 1.5195, 24.400558], [5.666801, 0.0, 19.806492], [16.601684, 0.0, 25.624388], [11.468669, 1.5195, 19.479566], [10.149552, 1.5195, 25.297462], [10.734607, 0.0, 14.44502], [9.41549, 0.0, 20.262916], [8.096373, 0.0, 26.080812], [4.932739, 1.5195, 14.771946], [15.867622, 1.5195, 20.589842], [14.548505, 1.5195, 26.407738], [14.848433, 0.0, 15.662059], [13.529316, 0.0, 21.479956], [12.210199, 0.0, 27.297852], [8.592362, 1.5195, 15.668849], [7.273245, 1.5195, 21.486744], [5.954128, 1.5195, 27.304641], [6.461871, 0.0, 16.485675], [5.142754, 0.0, 22.30357], [16.077637, 0.0, 28.121466], [12.280851, 1.5195, 16.529865], [10.961734, 1.5195, 22.347761], [9.642617, 1.5195, 28.165656], [15.885898, 0.0, 19.057754], [14.566781, 0.0, 24.87565], [9.60827, 1.5195, 18.878332], [8.289153, 1.5195, 24.696228], [12.76951, 0.0, 15.193756], [11.450393, 0.0, 21.011652], [10.131276, 0.0, 26.829549], [6.793138, 1.5195, 15.37318], [5.474021, 1.5195, 21.191075], [16.408904, 1.5195, 27.008972], [6.826902, 0.0, 18.31016], [5.507785, 0.0, 24.128056], [12.827957, 1.5195, 18.243166], [11.50884, 1.5195, 24.061063], [9.574506, 0.0, 15.941352], [8.255389, 0.0, 21.759248], [6.936272, 0.0, 27.577144], [3.573452, 1.5195, 16.008344], [14.508335, 1.5195, 21.82624], [13.189218, 1.5195, 27.644136]]}, "structure_after_relaxing_A": {"symbols": ["O", "O", "O", "O", "O", "O", "O", "O", "O", "O", "O", "O", "O", "O", "O", "O", "O", "O", "O", "O", "O", "O", "O", "O", "O", "O", "O", "O", "O", "O", "In", "In", "In", "Al", "Al", "Al", "Ga", "Ga", "Al", "Al", "Ga", "Ga", "Ga", "Ga", "Ga", "Ga", "Ga", "Ga", "Ga", "Ga", "O", "O", "O", "O", "O", "O", "O", "O", "O", "O", "O", "O", "O", "O", "O", "O", "O", "O", "O", "O", "O", "O", "O", "O", "O", "O", "O", "O", "O", "O", "In", "In", "Al", "Al", "In", "In", "In", "Al", "Al", "Al", "Ga", "Ga", "Ga", "Ga", "Ga", "Ga", "Ga", "Ga", "Ga", "Ga"], "cell": [[12.254, 0.0, 0.0], [0.0, 3.039, 0.0], [5.56247, 0.0, 28.761548]], "positions": [[1.779924, -0.0, 0.651273], [12.730242, 0.0, 6.362171], [11.342698, -0.0, 12.030142], [8.190288, 1.5195, 0.538188], [6.729382, 1.5195, 6.173239], [5.349439, 1.5195, 11.872401], [5.597377, 0.0, 1.359945], [4.20959, 0.0, 7.05991], [2.86893, -0.0, 12.810079], [11.899629, 1.5195, 1.473802], [10.574808, 1.5195, 7.174017], [9.192608, 1.5195, 12.827875], [9.699798, 0.0, 2.625719], [8.329599, 0.0, 8.301455], [6.996654, 0.0, 14.000437], [3.279675, 1.5195, 2.436192], [1.940113, 1.5195, 8.116704], [12.833243, 1.5195, 13.697416], [1.297769, -0.0, 3.147023], [12.206251, 0.0, 8.84253], [7.594572, 1.5195, 3.380501], [6.234962, 1.5195, 9.05645], [5.114605, 0.0, 4.13434], [3.759981, 0.0, 9.833276], [11.316429, 1.5195, 4.290979], [9.955471, 1.5195, 9.96464], [9.189158, 0.0, 5.091398], [7.816016, -0.0, 10.769643], [2.829021, 1.5195, 4.983509], [13.745208, 1.5195, 10.664746], [7.666284, -0.0, 1.852124], [6.290298, 0.0, 7.513007], [4.962657, 0.0, 13.227643], [1.455799, 1.5195, 1.763372], [12.380381, 1.5195, 7.483994], [10.984263, 1.5195, 13.139097], [3.163975, -0.0, 3.823928], [14.080789, 0.0, 9.512928], [9.494847, 1.5195, 3.99145], [8.123246, 1.5195, 9.678642], [10.91114, 0.0, 1.170605], [9.5775, 0.0, 6.895602], [8.208969, -0.0, 12.573195], [4.582481, 1.5195, 1.132676], [3.219071, 1.5195, 6.769042], [14.167978, 1.5195, 12.426279], [12.303668, 0.0, 4.56058], [10.938242, 0.0, 10.235156], [6.105603, 1.5195, 4.481702], [4.752996, 1.5195, 10.168731], [9.944952, -0.0, 17.774988], [8.620421, 0.0, 23.583733], [4.152345, 1.5195, 17.733541], [15.05544, 1.5195, 23.539543], [13.806976, 0.0, 18.589452], [12.495129, 0.0, 24.388875], [7.809046, 1.5195, 18.582662], [6.48972, 1.5195, 24.396925], [5.666801, 0.0, 19.806492], [16.611594, 0.0, 25.626381], [11.468669, 1.5195, 19.479566], [10.15153, 1.5195, 25.300744], [10.775036, -0.0, 14.492173], [9.41549, 0.0, 20.262916], [8.094159, 0.0, 26.072355], [4.956967, 1.5195, 14.767363], [15.867622, 1.5195, 20.589842], [14.563188, 1.5195, 26.397728], [14.886959, 0.0, 15.695426], [13.529316, 0.0, 21.479956], [12.206267, 0.0, 27.248097], [8.603626, 1.5195, 15.67492], [7.273245, 1.5195, 21.486744], [5.973882, 1.5195, 27.319351], [6.46737, -0.0, 16.492415], [5.142754, 0.0, 22.30357], [16.105664, 0.0, 28.116453], [12.292525, 1.5195, 16.541967], [10.961734, 1.5195, 22.347761], [9.595989, 1.5195, 28.168071], [15.885898, 0.0, 19.057754], [14.57094, 0.0, 24.872447], [9.60827, 1.5195, 18.878332], [8.290298, 1.5195, 24.697052], [12.821373, 0.0, 15.225507], [11.450393, 0.0, 21.011652], [10.119524, -0.0, 26.841588], [6.800359, 1.5195, 15.388804], [5.474021, 1.5195, 21.191075], [16.428336, 1.5195, 27.003325], [6.825324, -0.0, 18.319347], [5.507785, 0.0, 24.128056], [12.83029, 1.5195, 18.254791], [11.50884, 1.5195, 24.061063], [9.588245, -0.0, 15.958788], [8.255389, 0.0, 21.759248], [6.959812, 0.0, 27.585713], [3.61513, 1.5195, 16.018139], [14.508335, 1.5195, 21.82624], [13.177739, 1.5195, 27.601481]]}}, "run_times": ["r²SCAN relaxation of a strained layer in the DFT code, 2 runs (20 atoms): 33 to 42 s each on 16 vCPUs (AMD EPYC, Intel Xeon).", "r²SCAN bands and permittivity of a strained layer in the DFT code, 2 runs (20 atoms): 69 to 156 s each on 16 vCPUs (AMD EPYC).", "r²SCAN, HSE06, dielectric-dependent hybrid and spin–orbit levels of a strained layer in the DFT code, 2 runs (20 atoms): 65 to 87 s each on 16 vCPUs (AMD EPYC).", "r²SCAN relaxation of the superlattice (100 atoms): 81 s on 16 vCPUs (AMD EPYC)."]}